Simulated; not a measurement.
{"formula": "Zr2PS", "space_group": "R3m", "property": "orbital make-up of the electronic states", "method": {"name": "r²SCAN, with Löwdin's projections of the states", "program": "our DFT code", "known_error": "In our tests on 61 crystals, our DFT code and VASP agreed within 0.05 eV on a centre and 1 point on a share nine times in ten, but another choice of orbitals often changes a share by 10 to 60% of itself, and typically moves a centre by 0.1 eV, or by 0.3 for an early metal's d and 0.7 for a metal's p."}, "notes": ["Our DFT code projects the states on free atoms' orbitals, made orthogonal by Löwdin's method, and our own script averages over energy, so counts and shares are approximate.", "A shell's centre is the mean energy of the middle 80% of its filled states, over all its element's atoms, and its marks are the means around their 10% and 90% points. Its count includes its share of the bonds, so a formally empty shell has one too.", "Energies are from the Fermi level, and states are counted down to −17 eV. A shell may have gaps between its marks, so its centre is a mean and needn't be a level. Weight in a distant band can pull a mark far out, and the centre too.", "Densities of states are of both spins, and are converged to about 5%, except beside narrow peaks and in dips. Those at the Fermi level are averaged over about 0.1 eV, so beside a steep edge they take in its tail.", "The rest of the states lies in shells that aren't named, such as most elements' outer s, or in no orbital, as between the atoms. Most metals' empty p shells aren't projected on, so their neighbours' counts and shares take in part of that weight."], "values": {"filled_shells": {"Zr 4d": {"electrons_per_atom": 3.2, "centre_eV": -3.52, "lower_mark_eV": null, "upper_mark_eV": -0.5}, "P 3p": {"electrons_per_atom": 3.7, "centre_eV": -4.49, "lower_mark_eV": -6.2, "upper_mark_eV": -3.3}, "S 3p": {"electrons_per_atom": 4.6, "centre_eV": -5.49, "lower_mark_eV": -6.8, "upper_mark_eV": -3.9}}, "states_at_the_fermi_level_per_eV_per_atom": 0.68, "mean_states_per_eV_per_atom_in_ranges_from_the_fermi_level": {"−1.5 to 0 eV": 0.32, "−0.3 to 0 eV": 0.49, "0 to 0.3 eV": 0.71, "0 to 1.5 eV": 0.7}, "shares_at_the_fermi_level_percent": {"Zr 4d": 83, "P 3p": 5, "S 3p": 3, "the rest": 9}, "states_at_the_fermi_level_per_eV_per_atom_of_its_element": {"Zr 4d": 1.12, "P 3p": 0.14, "S 3p": 0.086}}, "structure": {"cell": {"a": 3.629, "c": 19.392}, "sites": [["Zr", "3a", 0, 0, 0], ["Zr", "3a", 0, 0, 0.1802], ["P", "3a", 0, 0, 0.5897], ["S", "3a", 0, 0, 0.4209]], "relaxed_in": "r²SCAN", "starting_structure": "a calculated one from the Alexandria database"}, "ground_state": {"method": "r²SCAN", "program": "our DFT code", "energy_above_hull_meV_per_atom": 100, "magnetic_order": "none"}, "notes_on_the_results": {"notes": ["Part of Zr 4d lies far down, among the s bands, which pull its lower mark down to −8.7 eV, so that isn't given as a value.", "Within 1.5 eV of the Fermi level the density of states, per eV and atom and averaged over about 0.1 eV, is highest (0.88) at the upper end of that range. Within 1.5 eV of the Fermi level it is lowest (0.15) at −0.80 eV."]}, "run_times": {"this_property": ["Our DFT code, r²SCAN single point with density of states (4 atoms, 11×11×11 k-mesh, 21×21×21 k-mesh for the density of states): 20 s on 16 vCPUs (AMD EPYC)."]}}